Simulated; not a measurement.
{"formula": "Ti2AuC", "space_group": "R-3m", "property": "optical response and colour of a metal", "method": {"name": "r²SCAN", "program": "dft", "known_error": "In our tests on 21 metals, its reflectance near 633 nm missed the measured one by 4 percentage points in the median, but by 19 to 28 in copper, TiN and AuAl₂, and in an earlier test by 38 in VN."}, "notes": ["The spectrum is that of independent particles, without local fields or spin–orbit coupling. The free electrons' damping isn't calculated, but taken as 0.1 eV. The transitions between bands are smeared by 0.1 eV, and their lifetimes, which would smooth peaks and dips, are left out.", "A reflectance is a flat surface's at normal incidence, and the colour is that of its mirror reflection in daylight. They and ε are means over polarisations. The film is free-standing and has that mean ε, and the sunlight is AM1.5G. The sphere is far smaller than the wavelength, and a value for a range is a mean over photon energy. The dip is the lowest clear local minimum from 390 to 750 nm, and its place is only rough.", "r²SCAN puts the filled d bands of Au too high, so any transitions from them begin too low, in a true metal by some tenths of an eV.", "The lowest plasmon is taken as the first energy at which ε₁ rises through zero with an ε₂ under 2, or under 5 if that zero is sharp. The strongest peak of energy loss can lie far higher. Over 8 eV ε₁ often grazes zero, so the plasmon can be many eV wide, and another zero could have counted. Its energy hasn't been tested against measurement."], "caution": "The crystal's structure or ground state is in some doubt; see the notes after the results.", "structure": {"cell": {"a": 3.069, "c": 20.424}, "sites": [["Ti", "6c", 0, 0, 0.2238], ["Au", "3a", 0, 0, 0], ["C", "3b", 0, 0, 0.5]], "relaxed_in": "r²SCAN", "starting_structure": "a calculated one from the Alexandria database"}, "values": {"unscreened_plasma_energy_of_free_electrons_eV": 3.71, "least_unscreened_plasma_energy_over_polarisations_eV": 2.65, "polarisation_of_plasmon_and_onset": "across c", "lowest_plasmon_eV": 12.75, "interband_onset_eV": null, "reflectance_percent": {"450 nm": 41, "550 nm": 44, "633 nm": 36, "650 nm": 41}, "permittivity_at_633_nm": {"ε1": 1.9, "ε2": 8.9}, "dip_in_reflectance": {"wavelength_nm": 620, "reflectance_percent": 36}, "interband_ε2": {"0.5 eV": 56, "0.75 eV": 77, "1 eV": 44, "1.25 eV": 29, "1.5 eV": 20, "2 eV": 9.3, "3 eV": 12, "5 eV": 12}, "colour_CIELAB": {"L*": 72, "a*": -8, "b*": 1, "C*": 8}, "sunlight_absorbed_by_an_opaque_piece_percent": 44, "daylight_through_a_10_nm_film_percent": 32, "width_of_hyperbolic_range_eV": 0.0, "absorption_of_a_small_sphere_in_water_um2_per_um3": {"400 to 700 nm": 17, "700 to 1350 nm": 5.6}, "mean_interband_ε2_from_800_to_2500_nm": 49}, "ground_state": {"method": "r²SCAN", "program": "dft", "energy_above_hull_meV_per_atom": 31, "magnetic_order": "none"}, "notes_on_the_results": {"notes": ["The free electrons' plasma energy is 3.71 eV (4.1 across c and 2.7 along c). The plasmon is given for light polarised across c, where the crystal conducts best. That polarisation's ε₁ first rises through zero at 0.39 eV, but with an ε₂ of 59 that is too damped to count as a plasmon. The lowest zero that is sharp, or has little loss, is the plasmon at 12.75 eV.", "Up to 8 eV, the mean ε₂ of the transitions between bands has local peaks of 94 at 0.7 eV, 15 at 2.4 eV and 14 at 5.2 eV. For light polarised across c, the ε₂ of the transitions between bands is already over 1 at 0.3 eV, the lowest energy that is looked at, so no onset is given. A clear window, in which it stays under 1 just above the plasmon, is looked for only where the plasmon lies under 5 eV.", "At 633 nm, depending on the polarisation, it reflects 38% across c and 33% along c, a contrast of 6 points by the unrounded values.", "Between 0.5 and 5 eV, a small sphere of it in water absorbs with its most prominent peak at 1.87 eV, where its cross-section for each volume is 21 μm² per μm³ and ε is −1.8 + 7.6i. By 5 eV that cross-section has risen further, to 39. The sphere's plasmon needs ε₁ near −3.5 and a small ε₂.", "From 0.67 eV to 1.44 eV, ε₁ is negative for one polarisation and positive for another, and that is the widest of several such stretches. But to count as hyperbolic it has to be larger in size than ε₂ in both, and no such range is 0.05 eV wide. Within that stretch it comes nearest at 0.94 eV, where ε is −34 + 61i across c and 17 + 30i along c.", "The remaining notes are on the crystal's structure and ground state.", "Another structure of this formula, one from OQMD in space group Cmcm, lies 31 meV per atom below the crystal."]}, "run_times": {"this_property": ["r²SCAN single point with independent-particle optics (4 atoms, 1,323 k-points, 52 bands, k·p interpolation between the k-points): 25 s on 4 vCPUs (AMD EPYC)."]}}